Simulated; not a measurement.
{"what": "The passage of one Mo atom through monolayer 1H-MoS₂ with one S vacancy in the upper face.", "series": ["Metals through monolayer 1H-MoS₂ with one S vacancy in the upper face (the metal changes)", "Mo through monolayer 1H-MoS₂ with one S vacancy in the upper face, under biaxial tension (the strain changes)", "Mo through openings in monolayer 1H-MoS₂ (the opening changes)", "Mo through sheets with one chalcogen vacancy in the upper face (the sheet changes)"], "method": "Plane-wave PAW DFT in our DFT code, with a smooth cutoff about 450 eV, Gaussian smearing of 0.01 eV, a dipole correction and a search for lower electronic states at each minimum and top. Structures, and every value that names no other method, are from r²SCAN+rVV10 on Γ alone, at its own lattice constant. The values of HSE06+rVV10, rev-vdW-DF2, RPBE are single points at those structures, and not their own minima or saddles. HSE06's rVV10 has our DFT code's own fitted damping. RPBE has no dispersion. Each value under energies includes the change that r²SCAN+rVV10 gave on a Γ-centred 3×3 k-mesh. The periodic cell is neutral, with one guest, and the sheet free-standing, with no substrate, metal film or field. Energies are static, with no zero-point or thermal terms, and with collinear spin and no spin–orbit coupling.", "search": "The learned potential PET-MAD-S 1.6 proposed the structures: it dropped the atom on up to ten spots of each face (or of one, where they're alike) and put it at 16 random places in the sheet, all within 2.4 Å of the defect's middle, and relaxed 14 ways through, of which 3 had their minima relaxed in DFT. The minima and tops given here were then relaxed in r²SCAN+rVV10, with every atom free and the cell fixed, the tops by a climbing elastic band. The atom was also dropped into the widest channel in r²SCAN+rVV10 itself. The path is the lowest over all those hops, which may be joined through copies by symmetry. Hops that looked far lower than the highest weren't climbed. No path was tried on which the atom stays behind in place of one of the sheet's, so a lower route may exist. The landings and the path were chosen on the coarser k-mesh. In choosing the deepest minimum, one more within 0.15 eV of the lowest was also compared on the finer one.", "lab_check": "The barriers are unchecked, as we found no measured one for a metal's passage through a known opening. Against related measurements, mostly on supported sheets or bulk crystals, r²SCAN+rVV10 missed two of our marks. Taking a top under the free atom's energy plus 0.3 eV as passable, it gave 4 of 5 reported outcomes (3 of them inferred with DFT's help), but not the only one that was blocked, Au at bilayer silica. For K on graphene it gave a binding 46% (0.46 eV) stronger, and a height just over 7% lower, than those on graphite, against marks of 25% and 7%. It met our marks on 6 bond lengths in graphene's holes (1.2% off on average; 4 are EXAFS fits of N-doped carbon powders) and on adatoms' sites and magnetism (5 of 6 right, but not Co's site).", "known_errors": "The search can miss a lower path or minimum. A second one, with other random starts and twice the effort, moved 5 of 58 random cases' barriers by over 0.1 eV: one down by 0.4 eV (53%), and four up by 8 to 14%. Another learned potential led DFT to a barrier over 0.1 eV lower in 2 of 27 (by 4 to 5%), and to such a deeper minimum in 1 of 28 (by 7% of its binding). Cells about twice as large moved 10 barriers by 0.05 eV on average (1.5% of their mean, but 45% of the smallest), and their binding energies by up to 7%, though the cases that depend most on the k-mesh weren't among them. In 4 cases VASP, on the same structures, differed by up to 0.02 eV in the barrier (at most 8%) and up to 0.13 eV in the binding energy (29% of that one).", "definitions": "A minimum counts if the guest has pulled none of the sheet's atoms from its place and lies within 3.2 Å of the defect's axis, or else only where no other was found. A landing is the lowest such one that an atom dropped from that side relaxed into, which can lie within the sheet, or at which the proposed paths stopped at over 2.1 Å from the middle on that side, if the way from there has the same top. A barrier is the path's top over that landing, so it leaves out the energy to get away again afterwards. The binding energy is the free atom's and the empty sheet's, less that of the deepest minimum that counts, which needn't lie on the path. A height is over the sheet's middle plane, as that lies about the atom. The solid metal is bcc Mo.", "empty_sheet": {"cell": "Mo27S53", "unstrained_lattice_constant_A": 3.172, "faces_are_alike": false, "widest_straight_channel_radius_to_the_nuclei_A": 1.76, "cell_moment_muB": {"r²SCAN+rVV10": 0.0, "HSE06+rVV10": 0.0, "rev-vdW-DF2": 0.0, "RPBE": 0.0}, "highest_filled_and_lowest_empty_level_from_the_upper_vacuum_eV": {"r²SCAN+rVV10": [-6.08, -4.83], "HSE06+rVV10": [-6.37, -4.65]}, "about": "This is the lowest form that was found from starts near the plain cut. One whose atoms have hopped to other sites could be lower.", "largest_move_as_the_opening_relaxed_A": 0.1}, "free_atom_moment_muB": {"r²SCAN+rVV10": 6.0, "HSE06+rVV10": 6.0, "rev-vdW-DF2": 6.0, "RPBE": 6.0}, "outcome": "On the way from below the atom meets a trap, out of which it has to climb about 3.7 eV in r²SCAN+rVV10, more than the barrier from that side. In r²SCAN+rVV10 the cell's moment is 2 μB at the upper landing and 0 at the top, so the barrier assumes that the spin changes freely on the way.", "energies": {"barrier_from_above_eV": {"r²SCAN+rVV10": 3.73, "HSE06+rVV10": 3.64, "rev-vdW-DF2": 3.34, "RPBE": 3.65}, "barrier_from_below_eV": {"r²SCAN+rVV10": 1.72, "HSE06+rVV10": 1.68, "rev-vdW-DF2": 1.02, "RPBE": 1.62}, "binding_energy_eV": {"r²SCAN+rVV10": 3.69, "HSE06+rVV10": 3.9, "rev-vdW-DF2": 4.24, "RPBE": 3.15}, "top_over_the_free_atom_eV": {"r²SCAN+rVV10": 0.04, "HSE06+rVV10": -0.26, "rev-vdW-DF2": -0.9, "RPBE": 0.5}, "deepest_minimum_over_the_solid_metal_eV": {"r²SCAN+rVV10": 2.3}, "top_over_the_solid_metal_eV": {"r²SCAN+rVV10": 6.03}, "deepest_minimum_over_an_adatom_on_the_perfect_sheet_eV": {"r²SCAN+rVV10": -2.51, "HSE06+rVV10": -2.69, "rev-vdW-DF2": -2.53, "RPBE": -2.33}, "top_over_an_adatom_on_the_perfect_sheet_eV": {"r²SCAN+rVV10": 1.22, "HSE06+rVV10": 0.95, "rev-vdW-DF2": 0.81, "RPBE": 1.32}}, "agreement": {"barrier_from_above": "The 4 functionals span 0.39 eV (10% of r²SCAN+rVV10's value), and agree on the sign.", "binding_energy": "The 4 functionals span 1.09 eV (30% of r²SCAN+rVV10's value), and agree on the sign.", "top_over_the_free_atom": "The 4 functionals span 1.40 eV, and differ in sign."}, "rates": {"about": "log₁₀ of the passages a second of an atom at the upper landing, by Arrhenius's law with an assumed, and not calculated, attempt frequency of 10¹³ per second. It leaves out getting away on the far side, and the atom's leaving by easier ways.", "at_100_C": {"r²SCAN+rVV10": -37.4, "HSE06+rVV10": -36.2, "rev-vdW-DF2": -32.1, "RPBE": -36.3, "spread_in_decades": 5.3}, "at_400_C": {"r²SCAN+rVV10": -14.9, "HSE06+rVV10": -14.3, "rev-vdW-DF2": -12.0, "RPBE": -14.3, "spread_in_decades": 2.9}}, "landing_from_above": {"height_A": 1.95, "nearest_neighbours_A": {"Mo": [2.55, 2.72, 2.72]}, "guest_hirshfeld_moment_muB": 2.02, "guest_bader_charge_e": 0.6, "largest_move_of_a_sheet_atom_A": 0.12, "cell_moment_muB": {"r²SCAN+rVV10": 2.0, "HSE06+rVV10": 2.0, "rev-vdW-DF2": 2.0, "RPBE": 2.0}, "highest_filled_and_lowest_empty_level_from_the_upper_vacuum_eV": {"r²SCAN+rVV10": [-5.45, -4.77], "HSE06+rVV10": [-5.99, -4.42]}}, "landing_from_below": {"height_A": -2.97, "nearest_neighbours_A": {"S": [2.41, 2.42, 2.46], "Mo": [2.9]}, "guest_hirshfeld_moment_muB": 3.7, "guest_bader_charge_e": 0.91, "largest_move_of_a_sheet_atom_A": 0.21, "cell_moment_muB": {"r²SCAN+rVV10": 4.0, "HSE06+rVV10": 4.0, "rev-vdW-DF2": 4.0, "RPBE": 4.0}, "highest_filled_and_lowest_empty_level_from_the_upper_vacuum_eV": {"r²SCAN+rVV10": [-5.36, -4.76], "HSE06+rVV10": [-5.82, -4.55]}}, "top_of_the_path": {"height_A": 0.13, "nearest_neighbours_A": {"Mo": [2.2, 2.37, 2.57, 3.09], "S": [2.38, 2.45, 2.53, 2.59]}, "guest_hirshfeld_moment_muB": 0.0, "guest_bader_charge_e": 0.68, "sheet_bonds_opened": ["Mo–S from 2.37 to 3.48 Å"], "largest_move_of_a_sheet_atom_A": 0.88, "cell_moment_muB": {"r²SCAN+rVV10": 0.0, "HSE06+rVV10": 0.0, "rev-vdW-DF2": 0.0, "RPBE": 0.0}, "highest_filled_and_lowest_empty_level_from_the_upper_vacuum_eV": {"r²SCAN+rVV10": [-5.57, -5.13], "HSE06+rVV10": [-5.92, -5.01]}, "energy_of_bending_the_sheet_alone_eV": 5.84}, "path": {"about": "From above to below, in r²SCAN+rVV10, without the finer mesh. Energies count from the landing from above, and the images' include the smearing's entropy.", "steps": [{"minimum_eV": 0.0, "height_A": 1.95, "nearest_neighbours_A": {"Mo": [2.55, 2.72, 2.72]}}, {"hop": "climbed", "top_eV": 3.68, "images_height_A": [1.95, 0.86, 0.13, -0.23, -0.76, -1.03, -1.7, -1.13, -0.12], "images_eV": [0.0, 1.92, 3.68, 2.49, 3.67, 2.31, 2.8, 1.57, 0.0], "images_cell_moment_muB": [2.0, 0.0, 0.0, 0.0, 0.0, 0.0, 0.0, 0.0, 2.0], "its_dips_relaxed": [{"minimum_eV": 0.99, "height_A": -0.15, "nearest_neighbours_A": {"S": [2.36, 2.36, 2.38, 2.46], "Mo": [2.63, 3.01, 3.04, 3.08, 3.08, 3.21]}}, {"minimum_eV": 2.3, "height_A": -1.05, "nearest_neighbours_A": {"S": [2.27, 2.31, 2.43, 2.69, 2.71], "Mo": [2.42, 2.64, 2.77]}}]}, {"minimum_eV": 0.0, "height_A": -0.12, "nearest_neighbours_A": {"S": [2.37, 2.4, 2.4, 2.42, 2.42], "Mo": [2.55, 3.1, 3.1, 3.18, 3.18, 3.19, 3.2]}}, {"hop": "climbed", "top_eV": 3.33, "images_height_A": [-0.12, -0.33, -0.92, -1.51, -1.64, -1.57, -1.67, -2.2, -3.13], "images_eV": [0.0, 0.84, 0.95, 1.26, 2.24, 2.57, 3.34, 3.3, 2.23], "images_cell_moment_muB": [2.0, 0.0, 0.0, 0.0, 0.0, 0.0, 0.0, 2.0, 6.0]}, {"minimum_eV": 2.23, "height_A": -3.13, "nearest_neighbours_A": {"S": [2.44, 2.47, 2.48]}}, {"hop": "climbed", "top_eV": 2.28, "images_height_A": [-3.13, -3.24, -3.32, -3.33, -3.12, -2.97], "images_eV": [2.23, 2.26, 2.28, 2.26, 2.04, 1.99], "images_cell_moment_muB": [6.0, 6.0, 6.0, 6.0, 6.0, 4.0]}, {"minimum_eV": 1.99, "height_A": -2.97, "nearest_neighbours_A": {"S": [2.41, 2.42, 2.46], "Mo": [2.9]}}], "crosses_this_far_from_the_axis_A": 1.8, "higher_paths_tops_eV": [3.78, 4.12]}, "structures": {"about": "Cartesian positions in Å, from r²SCAN+rVV10, of the guest and of 24 of the sheet's atoms about its way.", "cell": [[14.276, 8.242, 0.0], [-14.276, 8.242, 0.0], [0.0, 0.0, 17.0]], "empty": ["Mo 3.14 -1.81 -0.03", "Mo 1.53 0.89 -0.08", "S 3.08 0.00 1.52", "S 3.16 0.02 -1.60", "Mo -1.53 0.89 -0.08", "S 0.00 0.00 -1.65", "Mo -3.16 3.65 0.00", "S -1.54 2.67 1.52", "S -1.60 2.73 -1.60", "Mo 0.00 3.63 -0.03", "S 1.54 2.66 1.52", "S 1.60 2.73 -1.60", "S 0.00 5.45 1.55", "S 0.00 5.50 -1.55", "Mo 3.16 3.65 0.00", "Mo -3.14 -1.81 -0.03", "S -1.54 -2.66 1.52", "S -1.56 -2.75 -1.60", "Mo 0.00 -1.77 -0.08", "S 1.54 -2.66 1.52", "S 1.56 -2.75 -1.60", "Mo -4.74 0.92 0.00", "S -3.08 0.00 1.52", "S -3.16 0.02 -1.60"], "landing_from_above": ["Mo -0.19 0.11 1.81", "Mo 3.16 -1.82 -0.02", "Mo 1.54 0.92 -0.13", "S 3.05 0.00 1.52", "S 3.20 -0.01 -1.60", "Mo -1.56 0.90 -0.19", "S 0.01 -0.01 -1.73", "Mo -3.15 3.64 0.00", "S -1.48 2.64 1.50", "S -1.58 2.81 -1.64", "Mo 0.02 3.68 -0.06", "S 1.54 2.68 1.50", "S 1.60 2.79 -1.62", "S 0.01 5.47 1.55", "S 0.01 5.54 -1.56", "Mo 3.17 3.66 -0.01", "Mo -3.18 -1.85 -0.06", "S -1.55 -2.67 1.50", "S -1.62 -2.78 -1.62", "Mo -0.03 -1.79 -0.12", "S 1.52 -2.64 1.52", "S 1.61 -2.76 -1.60", "Mo -4.73 0.90 0.00", "S -3.03 -0.04 1.49", "S -3.23 -0.04 -1.64"], "landing_from_below": ["Mo -1.68 0.96 -3.13", "Mo 3.15 -1.82 -0.03", "Mo 1.59 0.87 -0.12", "S 3.08 -0.01 1.53", "S 3.21 0.01 -1.61", "Mo -1.61 0.89 -0.23", "S 0.06 -0.02 -1.70", "Mo -3.17 3.66 -0.04", "S -1.54 2.63 1.42", "S -1.57 2.90 -1.69", "Mo 0.04 3.66 -0.05", "S 1.55 2.65 1.51", "S 1.63 2.76 -1.60", "S 0.01 5.45 1.56", "S 0.02 5.54 -1.55", "Mo 3.17 3.65 0.01", "Mo -3.16 -1.86 -0.05", "S -1.54 -2.65 1.52", "S -1.56 -2.77 -1.59", "Mo 0.02 -1.77 -0.09", "S 1.54 -2.64 1.53", "S 1.58 -2.77 -1.59", "Mo -4.77 0.91 -0.04", "S -3.08 0.00 1.44", "S -3.31 -0.09 -1.69"], "top_of_the_path": ["Mo -0.20 1.32 0.09", "Mo 3.27 -1.87 -0.17", "Mo 2.06 0.78 -0.43", "S 3.30 -0.04 1.36", "S 3.56 -0.15 -1.89", "Mo -2.35 0.88 0.27", "S 0.30 -0.04 -1.80", "Mo -3.21 3.67 0.08", "S -1.61 2.77 1.71", "S -1.54 2.68 -1.45", "Mo 0.00 3.88 0.03", "S 1.57 2.54 1.41", "S 1.63 2.86 -1.66", "S 0.02 5.58 1.64", "S -0.01 5.60 -1.58", "Mo 3.20 3.65 -0.06", "Mo -3.25 -1.83 0.08", "S -1.48 -2.60 1.51", "S -1.60 -2.67 -1.55", "Mo 0.09 -1.75 -0.14", "S 1.63 -2.60 1.45", "S 1.60 -2.79 -1.66", "Mo -4.99 0.89 0.12", "S -3.51 -0.21 1.89", "S -3.42 -0.05 -1.54"]}, "run_times": ["relaxation with r²SCAN+rVV10 in our DFT code (3 atoms): 6 s on 8 vCPUs (AMD EPYC).", "starting structures, relaxed by the learned potential PET-MAD-S 1.6 (80 atoms): 50 s on 4 vCPUs (AMD EPYC).", "r²SCAN+rVV10 relaxations in our DFT code, with searches for lower electronic states, 32 runs (80 to 81 atoms): 90 to 1,040 s each on 16 vCPUs (AMD EPYC).", "a search for resting places and paths, by the learned potential PET-MAD-S 1.6 (81 atoms): 2,803 s on 8 vCPUs (AMD EPYC).", "r²SCAN+rVV10 climbing elastic band in our DFT code, with a search for lower electronic states at its top, 9 runs (81 atoms): 428 to 2,677 s each on 16 vCPUs (AMD EPYC).", "single points in our DFT code, with searches for lower electronic states, by r²SCAN+rVV10, rev-vdW-DF2, RPBE, 6 runs (1 to 81 atoms): 29 to 1,113 s each on 16 vCPUs (AMD EPYC, Intel Xeon).", "HSE06+rVV10 single point in our DFT code, started from r²SCAN+rVV10's, with searches for lower electronic states, 5 runs (1 to 81 atoms): 16 to 51 s each on one H200.", "single points in our DFT code, with searches for lower electronic states, by r²SCAN+rVV10 (80 atoms): 336 s on 16 vCPUs (AMD EPYC).", "r²SCAN+rVV10 relaxation of the solid metal in our DFT code (1 atoms): 9 s on 8 vCPUs (AMD EPYC)."]}